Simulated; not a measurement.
{"formula": "CaNbO3", "space_group": "Pnma", "property": "pair of antisites", "of": {"defect": "Ca and Nb on each other's sites", "charge": 0}, "method": {"name": "r²SCAN supercell, relaxed in a fixed cell", "program": "dft", "known_error": "It wasn't checked against measurement; in seven tests a larger cell changed it by up to 0.34 eV, and may change it by more where the two atoms aren't neighbours or leave their sites."}, "notes": ["Those differ slightly, which adds to the error of any difference between the runs, and can by itself fail a check."], "values": {"energy_to_exchange_two_nearby_atoms_eV": null}, "structure": {"cell": {"a": 5.649, "b": 7.874, "c": 5.497}, "sites": [["Ca", "4c", 0.0514, 0.25, 0.4906], ["Nb", "4a", 0, 0, 0], ["O", "4c", 0.4748, 0.25, 0.5845], ["O", "8d", 0.2044, 0.5444, 0.7001]], "relaxed_in": "r²SCAN", "starting_structure": "a calculated one from the Materials Project"}, "ground_state": {"method": "r²SCAN", "program": "dft", "energy_above_hull_meV_per_atom": 62, "magnetic_order": "none"}, "notes_on_the_results": {"notes": ["Its energy isn't settled. The electrons or holes that it frees crowd the bands of so small a supercell, which can make its energy far too high. It changes the moments of atoms over 5.0 Å away by up to 0.3 μB, so either its own holes or electrons have settled far from it, or the whole supercell has turned magnetic. In a supercell of 80 atoms that repeats every 11.0 Å, the calculation gave 1.64 eV for the exchange of Ca–Nb (3.21 Å). The cell's net moment changed by 3.43 μB. A lone swap's energy in this crystal may be very different, so nothing here counts as a value. A learned potential (PET-OMat) gave DFT its first guess."]}, "run_times": {"this_property": ["The learned potential PET-OMat, relaxations of a supercell with an antisite pair (80 atoms, 4 defect positions): 57 s on 16 vCPUs (Intel Xeon).", "r²SCAN relaxation in a fixed cell, 16 runs (80 atoms, 16 k-points): from 80 s (7 steps) to 5.8 min (spin-polarised, 10 steps) on 16 vCPUs (AMD EPYC), summing to 52 min.", "r²SCAN single point, 14 runs: from 25 s (20 atoms, 576 k-points) to 6.0 min (80 atoms, 16 k-points, spin-polarised) on 16 vCPUs (AMD EPYC), summing to 52 min.", "r²SCAN single point (20 atoms, 64 k-points): 14 s on 4 vCPUs (AMD EPYC).", "r²SCAN single point, 3 runs (80 atoms, 144 k-points, spin-polarised): 9.3 to 9.9 min each on 32 vCPUs (AMD EPYC), summing to 29 min.", "r²SCAN single point (80 atoms, 16 k-points, spin-polarised): 18 min on 16 vCPUs (Intel Xeon).", "Together these used 48 vCPU-hours.", "Its runs, timed or not, include those on the perfect crystal."]}}